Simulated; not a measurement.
{"series": "Knocking atoms off Si(100)-(2×1), with one H on each dimer atom, then modified (H replaced by F: 4 in the cell, or 3.4 per nm²), along the normal", "what_changes": "the kicked atoms", "about": "These values are gathered from the members' own records, and the series may have further members that aren't given here. A pair of members is compared in the methods that have both. The methods disagree on it if two put it in opposite orders, each by more than any stated margin, and it's otherwise too close to tell if one is within that margin. Signs are counted likewise. A percentage is null where the mean size is within the margin. Agreement between methods doesn't show that they're right.", "quantities": [{"quantity": "the least kick that takes it off, in eV", "methods_and_checks": ["Molecular dynamics in r²SCAN in VASP, on few k-points, with each threshold found to within 3%. Where surfaces are compared, each has one site, chosen for its few bonds to the host, and beside a foreign atom if any is. It needn't be the easiest site. A group's atoms all get the same velocity, and the threshold for a recoil of just one of them could be quite different. A sample was searched again in other functionals. Three thresholds in r²SCAN were checked against electron-beam damage. A threshold's largest part is the energy to free an atom, which was checked by 24 elements' cohesive energies, without zero-point or spin–orbit terms. In r²SCAN those are a mean of 0.36 eV (6%) off, and the differences between elements 0.51 eV (25%), of which 94% have the right sign. The three thresholds meet the marks that were set beforehand, but those differences miss theirs, of 20%, so a comparison between elemental solids is rough."], "members": [{"member": "F from atom 53, with 1 bond to Si", "r²SCAN": 6.71}, {"member": "SiF from atom 48, with 3 bonds to Si", "note": "After a weaker kick it comes back while moving fast sideways, and might then bounce off.", "r²SCAN": 8.46}]}, {"quantity": "the frozen removal energy, in eV", "methods_and_checks": ["In VASP, on few k-points. The energy to take the kicked atoms far away with every atom frozen, theirs and the slab's, as single points on the r²SCAN structure. The slab and the free atoms are each neutral, and each the lowest that a few starting spins led to. The other methods start from r²SCAN's electronic states, and only rVV10 has long-range dispersion. Nothing relaxes, so it's more than a desorption energy. It can't be measured."], "members": [{"member": "F from atom 53, with 1 bond to Si", "r²SCAN": 5.8, "r²SCAN+rVV10": 5.84, "PBEsol": 6.17, "RPBE": 5.58, "HSE06": 5.7}, {"member": "SiF from atom 48, with 3 bonds to Si", "r²SCAN": 6.4, "r²SCAN+rVV10": 6.57, "PBEsol": 6.39, "RPBE": 5.68, "HSE06": 6.46}], "agreement": {"margin": 0.1, "all methods": {"on_each_member's_sign": {"agree": 2, "disagree": 0}, "on_each_pair's_order": {"agree": 0, "disagree": 0, "too_close_to_tell": 1}}, "r²SCAN+rVV10 against r²SCAN": {"on_each_member's_sign": {"agree": 2, "disagree": 0}, "on_each_pair's_order": {"agree": 1, "disagree": 0}, "mean_difference": 0.105, "mean_absolute_difference_as_percent_of_the_mean_size": 1.7, "mean_absolute_difference_in_changes_between_members_as_percent_of_their_mean_size": 21.7}, "PBEsol against r²SCAN": {"on_each_member's_sign": {"agree": 2, "disagree": 0}, "on_each_pair's_order": {"agree": 1, "disagree": 0}, "mean_difference": 0.18, "mean_absolute_difference_as_percent_of_the_mean_size": 3.1, "mean_absolute_difference_in_changes_between_members_as_percent_of_their_mean_size": 63.3}, "RPBE against r²SCAN": {"on_each_member's_sign": {"agree": 2, "disagree": 0}, "on_each_pair's_order": {"agree": 0, "disagree": 0, "too_close_to_tell": 1}, "mean_difference": -0.47, "mean_absolute_difference_as_percent_of_the_mean_size": 7.7, "mean_absolute_difference_in_changes_between_members_as_percent_of_their_mean_size": 83.3}, "HSE06 against r²SCAN": {"on_each_member's_sign": {"agree": 2, "disagree": 0}, "on_each_pair's_order": {"agree": 1, "disagree": 0}, "mean_difference": -0.02, "mean_absolute_difference_as_percent_of_the_mean_size": 1.3, "mean_absolute_difference_in_changes_between_members_as_percent_of_their_mean_size": 26.7}}}]}